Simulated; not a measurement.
{"material": "amorphous Si₉₁B₉ oxynitride with 85% N", "nominal_atomic_percent": {"B": 3.79, "N": 49.16, "O": 8.68, "Si": 38.37}, "how_its_cells_were_made": "The learned potential PET-MAD-S 1.6 cooled 6 melts of about 100 atoms (starting temperature 4000 to 4300 K) at 110 to 120 K/ps, with its pressure corrected to DFT's, to 45% of their starting temperature, and then to 300 K in a few ps. VASP, in r²SCAN+rVV10 without spin, then relaxed each glass's atoms and volume at 0 K. Springs kept the hot anions from pairing. So fast a quench leaves more disorder than a real glass has, and the composition may really crystallise or unmix.", "cell": "Number 2 of 6. One cell's values scatter about the glass's.", "atoms_in_the_cell": {"B": 4, "N": 50, "O": 9, "Si": 39}, "structure": {"method": "A learned potential's quench, last relaxed in r²SCAN+rVV10 by our DFT code.", "cubic_cell_side_angstrom": 10.406, "positions_angstrom": {"B": [[2.13, 5.62, 6.15], [4.5, 7.29, 2.2], [0.42, 5.7, 2.04], [0.9, 7.79, 1.9]], "N": [[3.04, 10.15, 7.54], [1.1, 9.21, 2.11], [3.07, 5.43, 9.79], [2.17, 6.6, 7.35], [6.89, 0.21, 0.68], [4.94, 6.1, 7.68], [2.01, 3.78, 3.44], [3.98, 0.18, 4.92], [8.18, 8.86, 1.79], [6.28, 1.72, 4.47], [7.45, 4.73, 8.16], [6.28, 10.26, 6.58], [8.77, 8.01, 9.4], [4.06, 5.82, 2.29], [8.44, 1.03, 2.74], [4.49, 3.74, 4.35], [0.79, 1.31, 8.56], [7.02, 7.58, 7.22], [0.5, 0.47, 4.18], [0.99, 4.64, 1.05], [1.19, 1.79, 1.08], [3.2, 6.13, 4.86], [5.86, 9.89, 2.99], [9.85, 7.25, 6.9], [7.39, 6.67, 2.87], [2.66, 10.17, 10.1], [7.19, 4.15, 3.52], [3.85, 8.2, 3.08], [3.12, 4.54, 6.76], [8.72, 9.78, 7.72], [8.62, 5.51, 5.05], [0.73, 8.9, 8.65], [5.58, 7.7, 1.27], [9.83, 2.96, 4.31], [6.52, 2.96, 9.76], [6.0, 5.84, 5.51], [5.66, 5.17, 0.46], [7.99, 5.73, 0.27], [1.95, 8.63, 4.95], [10.07, 7.03, 1.42], [1.5, 6.75, 2.68], [4.47, 8.26, 6.16], [0.29, 6.18, 9.33], [5.85, 2.19, 2.04], [0.84, 5.3, 5.48], [9.81, 7.91, 4.12], [7.53, 1.9, 7.7], [9.65, 0.24, 0.04], [4.97, 2.29, 6.81], [4.98, 1.16, 9.41]], "O": [[9.74, 3.32, 7.25], [3.41, 3.5, 1.22], [9.32, 2.89, 9.72], [1.41, 3.76, 8.75], [5.13, 8.97, 8.75], [3.3, 0.38, 2.27], [8.58, 0.79, 5.42], [1.48, 2.68, 6.09], [9.86, 5.09, 2.86]], "Si": [[4.15, 3.49, 6.01], [6.68, 6.32, 1.28], [9.36, 6.69, 10.26], [0.82, 2.76, 7.6], [3.39, 4.86, 3.6], [3.19, 9.42, 5.95], [0.74, 7.26, 8.03], [8.85, 7.6, 2.71], [6.48, 9.14, 1.59], [6.72, 0.96, 2.99], [8.54, 8.06, 7.65], [5.88, 3.09, 3.53], [6.91, 4.63, 9.85], [4.02, 4.97, 0.76], [5.98, 1.68, 0.41], [5.35, 0.95, 5.64], [5.93, 2.09, 8.31], [5.74, 8.75, 7.23], [0.05, 1.73, 10.11], [2.01, 0.13, 1.3], [9.95, 6.52, 5.35], [4.54, 6.6, 5.95], [1.83, 3.29, 1.75], [8.53, 0.06, 1.32], [0.92, 3.65, 4.82], [7.89, 0.5, 6.81], [9.58, 9.5, 9.17], [6.58, 5.9, 7.2], [3.41, 5.65, 8.14], [1.72, 10.25, 8.61], [8.9, 4.26, 3.84], [2.55, 7.43, 3.87], [4.2, 9.9, 3.33], [7.13, 5.72, 4.27], [9.5, 1.26, 4.16], [8.48, 3.21, 8.25], [1.37, 4.98, 9.85], [0.64, 9.29, 3.94], [4.06, 10.18, 9.04]]}}, "density": {"method": "The volume that VASP's r²SCAN+rVV10 gave after the learned potential's quench.", "known_error": "It was 4% from the measured density (root mean square) in 45 oxide glasses and dense films.", "g_per_cm3": 2.92}, "thermal_conductivity": {"method": "Calculated by the harmonic theory of Allen and Feldman, in r²SCAN+rVV10 without spin, by our plane-wave PAW DFT code. That relaxed the cell's atoms again at its volume, to 0.003 eV/Å, and found its force constants by perturbation theory, at 500 eV and Γ. They were interpolated to 4×4×4 wavevectors, with the long-ranged forces of the Born charges. A mode's diffusivity sums its couplings to the others by the heat flux, and we gave that sum's delta function a Gaussian's standard deviation of 1.9 meV, which is four spacings of the lower half of the modes. The modes have Bose–Einstein statistics, and the structure is frozen at every temperature. Anharmonicity, the long free paths of sound waves, any electrons' heat and a film's interfaces are left out.", "known_error": "It usually reads low, and it failed its check on films. For about 55 bulk oxide glasses at room temperature, it gave a median 0.8 of the measured value, and 0.65 to 1.1 for eight in ten. About a quarter of those were measured as diffusivities, which we multiplied by our own heat capacities. For 19 oxide and nitride films the median was 0.8 too, but that range was 0.5 to 1.6, and it predicted the changes between one laboratory's films no better than assuming none. In–Zn and In–Ga–Zn oxides read 0.45 to 0.75, and no oxide of Hf or Zr could be checked. Other temperatures are nearly unchecked, and the cold values can be much lower still, as Si₃N₄'s was at 100 K.", "cautions": ["Some of these results are doubtful; see the notes after them."], "at_300_k_w_per_m_k": 1.41, "along_x_y_and_z_at_300_k_w_per_m_k": [1.42, 1.41, 1.41], "by_temperature_w_per_m_k": {"100 K": 0.491, "150 K": 0.812, "200 K": 1.07, "250 K": 1.26, "300 K": 1.41, "400 K": 1.61, "500 K": 1.74, "600 K": 1.81}, "notes_on_the_results": {"cautions": ["In this cell, halving or doubling the Gaussian changes the value at 100 K by 17%."]}}, "dielectric_response": {"method": "Perturbation theory in r²SCAN+rVV10 by our DFT code, on a shifted 2×2×2 mesh, with the ions' part from the harmonic modes at Γ. One soft mode can dominate that part in a cell.", "known_error": "These weren't themselves checked against measurements. In 356 oxide cells both constants were a median 2% above those of a method in VASP, whose static constant erred by about 25% against measured oxides. That one was 1.6 to 1.8 times too high for five of nine films with much La or Zr, and only 0.4 to 0.6 of the four highest measured constants, those of Nb₂O₅, SrTa₂O₆, LaLuO₃ and a bismuth borate.", "electronic_dielectric_constant": 3.8, "static_dielectric_constant": 7.57, "mean_born_charges_e": {"B": 2.1, "N": -2.38, "O": -2.04, "Si": 3.3}}, "run_times": ["r²SCAN+rVV10 relaxation, perturbation theory with a field and Allen–Feldman sums in our DFT code (102 atoms): 348 s on 16 vCPUs (AMD EPYC)."]}